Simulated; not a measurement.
{"formula": "Ba2TeSe4", "space_group": "P2_1/m", "property": "band gap", "method": {"name": "HSE06, without phonons or spin–orbit coupling, but for the values that name the coupling", "program": "dft", "known_error": "In our tests on 150 semiconductors to which it gave 1 to 4 eV, HSE06 missed the measured gap by 0.3 eV on average, and was up to about 1 eV too narrow in ionic ones."}, "notes": ["The change that spin–orbit coupling makes to the gap is from HSE06 made self-consistent with it.", "In our tests on 16 gaps under 4 eV, HSE06 with the coupling was 0.2 eV narrower than measured on average, and it can be 1 eV narrower in an ionic crystal.", "Coordinates of k are in the reciprocal axes of the conventional cell."], "structure": {"cell": {"a": 7.356, "b": 6.935, "c": 9.212, "beta": 108.15}, "sites": [["Ba", "2e", 0.0966, 0.25, 0.4106], ["Ba", "2e", 0.7199, 0.25, 0.9411], ["Te", "2e", 0.5362, 0.25, 0.3451], ["Se", "2e", 0.198, 0.25, 0.082], ["Se", "2e", 0.8143, 0.25, 0.6204], ["Se", "4f", 0.3066, 0.0175, 0.755]], "relaxed_in": "r²SCAN+rVV10", "starting_structure": "a calculated one from the Alexandria database"}, "values": {"band_gap_eV": 1.5, "gap_type": "direct", "valence_top_at": "zone-boundary point k = (0, 0, 0.5)", "conduction_bottom_at": "zone-boundary point k = (0, 0, 0.5)", "least_direct_gap_eV": 1.5, "band_gap_with_spin_orbit_eV": 1.45, "least_direct_gap_with_spin_orbit_eV": 1.45}, "ground_state": {"method": "r²SCAN+rVV10", "program": "dft", "energy_above_hull_meV_per_atom": 61, "band_gap_eV": 1.16, "band_gap_with_spin_orbit_eV": 1.11, "magnetic_order": "none"}, "run_times": {"this_property": ["HSE06 single point with band energies (14 atoms, 36 k-points, bands at 6 k-points): 32 s on 32 vCPUs (AMD EPYC).", "HSE06 single point with band energies (14 atoms, 12 k-points, bands at 1 k-point): 19 s on 16 vCPUs (AMD EPYC).", "HSE06+SOC single point with band energies (14 atoms, 12 k-points, bands at 1 k-point): 71 s on 32 vCPUs (AMD EPYC).", "Together these used 60 vCPU-minutes."]}}